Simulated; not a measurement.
{"formula": "Tl2GaPaCl8", "space_group": "P2/m", "property": "relaxed structure and formation energy", "method": {"name": "r²SCAN+rVV10", "program": "dft", "known_error": "On compounds of Pa to Cm in our tests, with or without rVV10, it missed over 50 measured formation enthalpies by 0.07 to 0.08 eV per atom and 147 volumes by 2.2% on average. Its competing phases and elements may have used any of our builds. Put on one zero, their energies agreed within 0.13 meV per atom in nine of ten, but about one magnetic run in fifty ended in another state."}, "notes": ["DFT took every step of the relaxation. No distortion of lower symmetry was looked for, except any that an order of spins or orbitals brings, so the crystal may be unstable against one.", "The values with spin–orbit coupling rest on a further run, with no atom moved. All the others leave it out. With Pa to Cm we haven't tested the coupling's effect on the formation energy against measurement, and it can differ much between functionals and between programs.", "The hull is built from a list of measured and predicted phases of these elements, in the same method. Most of those were relaxed by a learned potential and then loosely by DFT, which in a few left the potential's cell as it was.", "In our tests the cohesive energies of Th to Cm missed by up to 1 eV per atom.", "Without spin–orbit coupling, which lowers free atoms of Tl, Pb, Bi and Po, the cohesive energy is too high.", "A label such as Cl1 counts that element's sites, in the structure's order.", "Our list of phases has no other structure of this formula, so none was compared.", "Few compounds of Pa have been made, so a missing competing phase is likelier than usual.", "Protactinium has no stable isotope, so this crystal is radioactive.", "Where empty 5f levels set the gap, that in r²SCAN+rVV10 can be far narrower than a hybrid functional's, and we haven't tested it against measurement.", "With spin–orbit coupling a gap in r²SCAN+rVV10 is usually too narrow, so it needn't be nearer the real one than the gap without."], "caution": "Some of these results are doubtful; see the notes after them.", "structure": {"cell": {"a": 6.058, "b": 8.82, "c": 7.522, "beta": 89.24}, "sites": [["Tl", "2i", 0, 0.2319, 0], ["Ga", "1g", 0.5, 0, 0.5], ["Pa", "1h", 0.5, 0.5, 0.5], ["Cl", "2m", 0.2347, 0, 0.1988], ["Cl", "2n", 0.3013, 0.5, 0.204], ["Cl", "4o", 0.2484, 0.2885, 0.6176]], "relaxed_in": "r²SCAN+rVV10", "before_relaxation": {"source": "a calculated one from the Alexandria database", "space_group": "P2/m", "cell": {"a": 7.003, "b": 9.263, "c": 7.138, "beta": 93.78}, "sites": [["Tl", "2i", 0, 0.2281, 0], ["Ga", "1g", 0.5, 0, 0.5], ["Pa", "1h", 0.5, 0.5, 0.5], ["Cl", "2m", 0.2309, 0, 0.1894], ["Cl", "2n", 0.3047, 0.5, 0.1854], ["Cl", "4o", 0.2854, 0.2996, 0.6203]]}}, "values": {"formation_energy_eV_per_atom": -1.567, "energy_above_hull_meV_per_atom": 143, "cohesive_energy_eV_per_atom": 3.66, "band_gap_eV": 1.0, "gap_is_direct": false, "least_direct_gap_eV": 1.02, "density_g_per_cm3": 4.1, "volume_Å3_per_atom": 33.49, "magnetic_order": "none", "formation_energy_with_spin_orbit_eV_per_atom": -1.545, "band_gap_with_spin_orbit_eV": 0.87, "least_direct_gap_with_spin_orbit_eV": 0.9, "dimensions_of_bonding": 3, "is_polar": false, "nearest_neighbours_Å": {"Pa–Cl": 2.55, "Ga–Cl": 2.8, "Tl–Cl": 2.91}, "neighbours": {"Tl": "6 Cl (2 at 2.91, 2 at 3.27 and 2 at 3.37 Å, the nearest two 91° apart)", "Ga": "6 Cl (2 at 2.80 and 4 at 3.09 Å)", "Pa": "6 Cl (2 at 2.55 and 4 at 2.56 Å) [PaCl₆ octahedron, angles 86 to 94°]", "Cl1": "1 Ga at 2.80 Å and 2 Tl at 2.91 Å", "Cl2": "1 Pa at 2.55 Å and 2 Tl at 3.37 Å", "Cl3": "1 Pa at 2.56 Å, 1 Ga at 3.09 Å and 1 Tl at 3.27 Å"}, "lowest_mixture_of_other_formulas": [{"formula": "Tl2PaCl6", "space_group": "P2_1/c", "share_of_atoms": 0.5, "formation_energy_eV_per_atom": -1.845, "structure_is_from": "Alexandria"}, {"formula": "TlGaCl4", "space_group": "Pnma", "share_of_atoms": 0.333, "formation_energy_eV_per_atom": -1.405, "structure_is_from": "the Materials Project"}, {"formula": "PaCl4", "space_group": "I4_1/a", "share_of_atoms": 0.139, "formation_energy_eV_per_atom": -2.297, "structure_is_by_analogy": true}, {"formula": "Ga", "share_of_atoms": 0.028}], "energy_above_that_mixture_meV_per_atom": 143}, "notes_on_the_results": {"notes": ["Through its 6 Cl, Tl shares edges with 2 Tl, and corners with 4 Ga and 4 Pa. Through its 6 Cl, Ga shares edges with 2 Pa, and corners with 8 Tl. Through its 6 Cl, Pa shares edges with 2 Ga, and corners with 8 Tl.", "The crystal's strongest bonds, judged by their lengths, formed chains before its relaxation, and now form a three-dimensional network. A bond that joins them, Tl–Cl, has shortened from 3.53 to 3.27 Å.", "Started from a learned potential's guess instead, DFT relaxes the crystal into another form, which isn't clearly lower.", "The formation energy is relative to hcp Tl, α-Ga, tetragonal Pa and Cl₂ molecules.", "The PaCl₄ in the mixture lies 2 meV per atom below a measured form, which is in space group I4_1/amd (COD 4031206).", "No moments survive from a start with parallel spins.", "The band gap is indirect, from the zone-boundary point k = (0, 0.5, 0) to the zone-boundary point k = (0.5, 0, 0.5). The least direct gap lies at the zone-boundary point k = (0, 0.5, 0). Here k is in the reciprocal axes of the conventional cell.", "Spin–orbit coupling changes the gap by at most a third, and on average narrows the direct gaps by under a third of the least one, so the bands are taken not to be inverted by it."]}, "run_times": {"relaxation_and_ground_state": ["The learned potential PET-MAD, first guess at the structure, which DFT may not use (12 atoms): 14 s on 4 vCPUs (AMD EPYC).", "r²SCAN+rVV10 single point, 3 runs (12 atoms): from 5 s (16 k-points) to 12 s (24 k-points, spin-polarised) on 4 vCPUs (AMD EPYC), summing to 28 s.", "r²SCAN+rVV10 relaxation, 7 runs (12 atoms): from 6 s (24 k-points, 2 steps) to 19 s (40 k-points, 9 steps) on 16 vCPUs, summing to 79 s.", "r²SCAN+rVV10 relaxation (12 atoms, 16 k-points, 5 steps): 11 s on 4 vCPUs (AMD EPYC).", "r²SCAN+rVV10 single point with band energies, 2 runs (12 atoms, 24 k-points): 7 s (bands at 76 k-points) and 14 s (bands at 58 k-points) on 16 vCPUs.", "r²SCAN+rVV10+SOC single point with band energies, 2 runs (12 atoms, 16 k-points): 14 s (bands at 13 k-points) and 36 s (with a search for the band edges over many further k-points) on 16 vCPUs (Intel Xeon).", "Together these used 44 vCPU-minutes."]}}